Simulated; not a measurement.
{"formula": "ZnGa2Sn2", "space_group": "P4/mbm", "property": "orbital make-up of the electronic states", "method": {"name": "r²SCAN, with Löwdin's projections of the states", "program": "our DFT code", "known_error": "In our tests on 61 crystals, our DFT code and VASP agreed within 0.05 eV on a centre and 1 point on a share nine times in ten, but another choice of orbitals often changes a share by 10 to 60% of itself, and typically moves a centre by 0.1 eV, or by 0.3 for an early metal's d and 0.7 for a metal's p."}, "notes": ["Our DFT code projects the states on free atoms' orbitals, made orthogonal by Löwdin's method, and our own script averages over energy, so counts and shares are approximate.", "A shell's centre is the mean energy of the middle 80% of its filled states, over all its element's atoms, and its marks are the means around their 10% and 90% points. Its count includes its share of the bonds, so a formally empty shell has one too.", "In our tests against measurement (in arXiv:1505.05245 and arXiv:2007.11150), r²SCAN put the d states of Zn and Cd 1.6 to 3.2 eV too high.", "Energies are from the Fermi level, and states are counted down to −17 eV. A shell may have gaps between its marks, so its centre is a mean and needn't be a level. Weight in a distant band can pull a mark far out, and the centre too.", "Densities of states are of both spins, and are converged to about 5%, except beside narrow peaks and in dips. Those at the Fermi level are averaged over about 0.1 eV, so beside a steep edge they take in its tail.", "The rest of the states lies in shells that aren't named, such as most elements' outer s, or in no orbital, as between the atoms. Most metals' empty p shells aren't projected on, so their neighbours' counts and shares take in part of that weight.", "These states are calculated without spin–orbit coupling, which would split Sn 5p.", "The remaining notes are on the crystal's structure and ground state.", "r²SCAN puts grey tin, the reference for Sn, about 0.1 eV per atom too far below white tin, the metal (against the real difference in Mehl et al., arXiv:2010.07168). So a metal's formation energy can be about 0.1 eV too high for each Sn atom, as our fit to measured intermetallics also finds, with a wide scatter. That changes its energy above the hull only where elemental Sn is a competing phase."], "caution": "The crystal's structure or ground state is in some doubt; see the notes after the results.", "values": {"filled_shells": {"Zn 3d": {"electrons_per_atom": 9.9, "centre_eV": -7.6, "lower_mark_eV": -8.0, "upper_mark_eV": -7.2}, "Ga 4s": {"electrons_per_atom": 1.3, "centre_eV": -6.17, "lower_mark_eV": -9.5, "upper_mark_eV": -2.0}, "Ga 4p": {"electrons_per_atom": 2.2, "centre_eV": -3.46, "lower_mark_eV": -8.4, "upper_mark_eV": -0.5}, "Sn 5s": {"electrons_per_atom": 1.5, "centre_eV": -6.71, "lower_mark_eV": -9.7, "upper_mark_eV": -2.5}, "Sn 5p": {"electrons_per_atom": 2.4, "centre_eV": -2.86, "lower_mark_eV": -7.8, "upper_mark_eV": -0.5}}, "states_at_the_fermi_level_per_eV_per_atom": 0.41, "mean_states_per_eV_per_atom_in_ranges_from_the_fermi_level": {"−1.5 to 0 eV": 0.47, "−0.3 to 0 eV": 0.39, "0 to 0.3 eV": 0.43, "0 to 1.5 eV": 0.42}, "shares_at_the_fermi_level_percent": {"Sn 5p": 40, "Ga 4p": 40, "Sn 5s": 7, "Ga 4s": 6, "the rest": 7}, "states_at_the_fermi_level_per_eV_per_atom_of_its_element": {"Zn 3d": 0.008, "Ga 4s": 0.063, "Ga 4p": 0.4, "Sn 5s": 0.069, "Sn 5p": 0.41}}, "structure": {"cell": {"a": 6.433, "c": 5.456}, "sites": [["Zn", "2a", 0, 0, 0], ["Ga", "4g", 0.137, 0.637, 0], ["Sn", "4h", 0.2235, 0.7235, 0.5]], "relaxed_in": "r²SCAN", "starting_structure": "a calculated one from the Alexandria database"}, "ground_state": {"method": "r²SCAN", "program": "our DFT code", "energy_above_hull_meV_per_atom": 185, "magnetic_order": "none"}, "notes_on_the_results": {"notes": ["Within 1.5 eV of the Fermi level the density of states, per eV and atom and averaged over about 0.1 eV, is highest (0.54) at −0.90 eV. Within 1.5 eV of the Fermi level it is lowest (0.31) at the upper end of that range.", "The remaining notes are on the crystal's structure and ground state.", "The crystal's relaxation moved far from the starting structure."]}, "run_times": {"this_property": ["Our DFT code, r²SCAN single point with density of states (10 atoms, 252 k-points, 1,200-point k-mesh for the density of states): 30 s on 16 vCPUs (Intel Xeon)."]}}